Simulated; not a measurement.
{"material": "ZnO with Li on 25% of the cation sites and In on 25% of the cation sites, stress-free", "wanted": "its permittivity, stiffness and piezoelectric constants", "series": ["ZnO with 12 Li on cation sites and 12 X on cation sites, in a cell of 48 formula units, stress-free: the element X changes", "ZnO with n Li on cation sites and n In on cation sites, in a cell of 48 formula units, stress-free: the number n changes"], "method": "Plane-wave PAW DFT in our DFT code, at 0 K, in a neutral periodic cell of 48 formula units, Zn24Li12In12O48, with a smooth cutoff centred at 570 eV (510 in HSE06). Structures were searched with the learned potential PET-MAD, and relaxed on the forces of r²SCAN+rVV10. The cations are in one fixed quasi-random arrangement. The cell's a and c are relaxed, and it keeps its hexagonal shape. Values in r²SCAN, PBEsol, LDA and HSE06 are each relaxed again in that functional, on its own lattice. Gaps are between the last filled and the first empty level on four k-points that include Γ, after a search for lower electronic states. Optical permittivities and Born charges are by perturbation theory, on k-points that our DFT code refines. The ions' harmonic response, the stiffness and the Berry phases are by finite differences on a shifted 2×2×2 k-mesh, and in HSE06 on those four points.", "definitions": "Permittivities are relative and at fixed strain, stiffnesses are at fixed field, and piezoelectric constants are the proper ones. All are those of one domain, with no part from moving walls, hopping defects or a change of phase. Axis 3 is c, from a cation to the anion that it bonds along c, and the tensors are averaged about it. d33f = e33/C33 and e31f = e31 − e33·C13/C33 are a clamped film's, kt² = e33²/(e33² + ε₀·ε33·C33), and the sound speed is the longitudinal one at open circuit. The effective polar frequency is that at which one vibration with all the Born charges' strength would give the ions' part of the permittivity. The shifts are means along axis 3, for a field or a strain along it, and linearity is tested only there. Coordinations are Hoppe's effective ones.", "known_errors": ["Mean errors of r²SCAN+rVV10 against measurements at room temperature, with marks that were set beforehand: undoped wurtzites' stiffness, 5% on 15 values (mark 10%); undoped wurtzites' piezoelectric constants, 17% on 6 values (mark 20%); undoped wurtzites' static permittivity, 8% on 5 values (mark 15%); d33 in wurtzite alloys other than AlScN, 57% on 4 values (mark 30%), which misses; their gain in d33, 37% on 6 changes with doping (mark 50%); wurtzites' optical permittivity, 12% on 11 values (mark 10%) and 37% on 5 changes with doping (mark 50%), which misses.", "For ZnO and its alloys alone, the sizes were off by these amounts: static permittivity +12 to +18% (2 values); constants e +9 to +43% (3 values); constants d +71 to +122% (2 values); stiffness −19 to +14% (5 values); optical permittivity +13 to +20% (7 values).", "Most alloys' measured values are films' or resonators', and laboratories differ by up to about half, so that error may not all be the method's. Strained films, GaN's piezoelectric constants and hosts other than AlN, GaN and ZnO weren't checked against measurements.", "Against denser k-meshes, in three alloys, the semilocal permittivities, stiffnesses and e33 moved by 0.2% at most, and the shears' e by under 2%.", "In 8 polar cells VASP, along our DFT code's patterns of shifts, differed on average by 12.6% in the ions' part of ε33, 1.2% in e33 and 0.3% in C33.", "In 12 nitride alloys, the standard deviation between two or three quasi-random arrangements was 0 to 8% in e33, 1 to 12% in d33f and 0 to 5% in ε33."], "doubts": ["Some of these results are doubtful; see the notes after them."], "phases": {"wurtzite": {"static_permittivity_33": {"r²SCAN+rVV10": 13.48, "r²SCAN": 13.57, "PBEsol": 15.05, "LDA": 14.3, "HSE06": 13.65}, "static_permittivity_11": {"r²SCAN+rVV10": 10.4, "r²SCAN": 10.4, "PBEsol": 11.42, "LDA": 10.99, "HSE06": 10.24}, "optical_permittivity_33": {"r²SCAN+rVV10": 4.39, "r²SCAN": 4.33, "PBEsol": 5.26, "LDA": 5.14, "HSE06": 3.74}, "optical_permittivity_11": {"r²SCAN+rVV10": 4.28, "r²SCAN": 4.22, "PBEsol": 5.07, "LDA": 4.98, "HSE06": 3.64}, "e33_C_per_m2": {"r²SCAN+rVV10": 1.95, "r²SCAN": 1.84, "PBEsol": 1.74, "LDA": 1.79, "HSE06": 1.83}, "e31_C_per_m2": {"r²SCAN+rVV10": -0.72, "r²SCAN": -0.65, "PBEsol": -0.66, "LDA": -0.76, "HSE06": -0.53}, "e15_C_per_m2": {"r²SCAN+rVV10": -0.54, "r²SCAN": -0.51, "PBEsol": -0.52, "LDA": -0.55, "HSE06": -0.51}, "d33_pm_per_V": {"r²SCAN+rVV10": 57.6, "r²SCAN": 44.3, "PBEsol": 39.0, "LDA": 44.3, "HSE06": 34.4}, "d31_pm_per_V": {"r²SCAN+rVV10": -23.0, "r²SCAN": -17.7, "PBEsol": -15.9, "LDA": -18.3, "HSE06": -13.2}, "d15_pm_per_V": {"r²SCAN+rVV10": -15.0, "r²SCAN": -14.0, "PBEsol": -15.6, "LDA": -15.4, "HSE06": -13.4}, "d33f_pm_per_V": {"r²SCAN+rVV10": 19.84, "r²SCAN": 17.89, "PBEsol": 16.77, "LDA": 16.52, "HSE06": 17.07}, "e31f_C_per_m2": {"r²SCAN+rVV10": -2.33, "r²SCAN": -2.03, "PBEsol": -1.88, "LDA": -2.12, "HSE06": -1.73}, "thickness_coupling_kt2_percent": {"r²SCAN+rVV10": 24.5, "r²SCAN": 21.5, "PBEsol": 18.0, "LDA": 19.0, "HSE06": 20.5}, "C33_GPa": {"r²SCAN+rVV10": 99, "r²SCAN": 103, "PBEsol": 104, "LDA": 109, "HSE06": 107}, "C11_GPa": {"r²SCAN+rVV10": 145, "r²SCAN": 144, "PBEsol": 138, "LDA": 149, "HSE06": 145}, "C12_GPa": {"r²SCAN+rVV10": 89, "r²SCAN": 85, "PBEsol": 81, "LDA": 91, "HSE06": 79}, "C13_GPa": {"r²SCAN+rVV10": 81, "r²SCAN": 77, "PBEsol": 72, "LDA": 82, "HSE06": 70}, "C44_GPa": {"r²SCAN+rVV10": 36, "r²SCAN": 37, "PBEsol": 33, "LDA": 35, "HSE06": 38}, "sound_speed_along_c_km_per_s": {"r²SCAN+rVV10": 4.9, "r²SCAN": 4.94, "PBEsol": 4.85, "LDA": 4.89, "HSE06": 5.03}, "gap_eV": {"r²SCAN+rVV10": 0.91, "r²SCAN": 0.94, "PBEsol": 0.52, "LDA": 0.56, "HSE06": 2.07}, "lattice_constants_A": {"r²SCAN+rVV10": [3.315, 5.076], "r²SCAN": [3.324, 5.115], "PBEsol": [3.315, 5.137], "LDA": [3.274, 5.052], "HSE06": [3.328, 5.155]}, "what_explains_them_in_r²SCAN+rVV10": {"c_over_a": 1.531, "mean_u": 0.3964, "least_and_most_buckling_of_a_column_A": [0.24, 0.74], "volume_per_cation_site_A3": 24.16, "density_g_per_cm3": 5.439, "by_element": {"Zn": {"coordination": 3.9, "bond_A": 1.964, "bader_charge_e": 1.27, "born_charge_11_33_e": [2.06, 2.08], "shift_against_O_pm_per_MV_per_cm": 0.43, "shift_against_O_pm_per_percent_of_strain": 1.3}, "Li": {"coordination": 3.6, "bond_A": 1.949, "bader_charge_e": 0.89, "born_charge_11_33_e": [1.04, 1.04], "shift_against_O_pm_per_MV_per_cm": 0.67, "shift_against_O_pm_per_percent_of_strain": 0.39}, "In": {"coordination": 4.2, "bond_A": 2.089, "bader_charge_e": 1.85, "born_charge_11_33_e": [2.9, 3.22], "shift_against_O_pm_per_MV_per_cm": 0.75, "shift_against_O_pm_per_percent_of_strain": 2.44}, "O": {"coordination": 3.9, "bond_A": 1.995, "bader_charge_e": -1.32, "born_charge_11_33_e": [-2.01, -2.11]}}, "largest_shear_stress_that_the_held_shape_leaves_GPa": 0.6, "effective_polar_frequency_11_33_per_cm": [341, 291], "ions'_part_of_the_permittivity_33": {"linear": 9.09, "between fields of ±1 MV/cm": 9.1}, "with_the_ions_clamped": {"e33_C_per_m2": -0.37, "C33_GPa": 262}, "ions'_part_of_e33_C_per_m2": {"linear": 2.32, "between strains of ±0.5%": 2.33}}}}, "changes": {"from": "ZnO, stress-free", "the wurtzite phase's static permittivity along c": {"r²SCAN+rVV10": 3.96, "r²SCAN": 3.92, "PBEsol": 4.19, "LDA": 4.19, "HSE06": 4.61, "methods_agree_on_the_sign": "yes"}, "the wurtzite phase's e33, in C/m²": {"r²SCAN+rVV10": 0.62, "r²SCAN": 0.58, "PBEsol": 0.49, "LDA": 0.47, "HSE06": 0.67, "methods_agree_on_the_sign": "yes"}, "the wurtzite phase's d33 with its plane clamped, in pm/V": {"r²SCAN+rVV10": 13.89, "r²SCAN": 12.18, "PBEsol": 11.02, "LDA": 11.01, "HSE06": 11.77, "methods_agree_on_the_sign": "yes"}, "the wurtzite phase's thickness coupling kt², in %": {"r²SCAN+rVV10": 15.9, "r²SCAN": 13.7, "PBEsol": 11.1, "LDA": 11.5, "HSE06": 13.4, "methods_agree_on_the_sign": "yes"}, "the wurtzite phase's C33, in GPa": {"r²SCAN+rVV10": -124, "r²SCAN": -118, "PBEsol": -113, "LDA": -130, "HSE06": -112, "methods_agree_on_the_sign": "yes"}}, "r²SCAN+rVV10_structure_of_the_wurtzite_phase": {"cell_A": [[9.946, 0.0, 0.0], [0.0, 11.484, 0.0], [0.0, 0.0, 10.153]], "fractional_positions": {"Zn": "0.0023 0.0045 0.0116; 0.1688 0.2383 0.0077; 0.0044 0.0101 0.4781; 0.1639 0.2438 0.4902; 0.0135 0.1619 0.7450; 0.1820 0.4066 0.7458; 0.0056 0.6749 0.2661; 0.0035 0.4985 0.5203; 0.9867 0.6539 0.7494; 0.3131 0.1613 0.2522; 0.4998 0.4039 0.2490; 0.4936 0.2423 0.5233; 0.4909 0.9303 0.2360; 0.4790 0.9400 0.7600; 0.8393 0.2355 0.9935; 0.6703 0.0020 0.4945; 0.8373 0.2439 0.5082; 0.6672 0.1615 0.7526; 0.8307 0.3998 0.7546; 0.6632 0.4916 0.9957; 0.8456 0.9208 0.2493; 0.6638 0.4958 0.5203; 0.8328 0.7512 0.4970; 0.6836 0.6489 0.7681", "Li": "0.0102 0.1644 0.2483; 0.1693 0.4067 0.2554; 0.1613 0.9310 0.2410; 0.1799 0.9415 0.7516; 0.3248 0.0080 0.0060; 0.3306 0.9997 0.4717; 0.3237 0.1893 0.7444; 0.4985 0.4200 0.7528; 0.3361 0.4891 0.9980; 0.3291 0.6396 0.7672; 0.6734 0.9926 0.9999; 0.8360 0.7557 0.0150", "In": "0.0126 0.4935 0.9927; 0.1543 0.7664 0.9651; 0.1709 0.7816 0.5423; 0.4880 0.2454 0.9654; 0.5028 0.7556 0.9636; 0.3193 0.6728 0.2233; 0.3314 0.4943 0.4804; 0.4879 0.7769 0.5449; 0.6627 0.1564 0.2398; 0.8498 0.4105 0.2587; 0.6647 0.6697 0.2509; 0.8417 0.9191 0.7534", "O": "0.9960 0.0073 0.1990; 0.1643 0.2543 0.1951; 0.9937 0.1734 0.4377; 0.1500 0.4139 0.4449; 0.0093 0.9994 0.6788; 0.1634 0.2498 0.6834; 0.0023 0.1661 0.9375; 0.1811 0.4073 0.9419; 0.0094 0.5098 0.1997; 0.1483 0.7597 0.1810; 0.0057 0.6673 0.4637; 0.1580 0.9211 0.4268; 0.9976 0.4875 0.7155; 0.1597 0.7306 0.7364; 0.9827 0.6646 0.9460; 0.1656 0.9371 0.9340; 0.3304 0.0038 0.1937; 0.4933 0.2473 0.1821; 0.3369 0.1716 0.4462; 0.5149 0.4061 0.4469; 0.3417 0.9067 0.6377; 0.5034 0.2454 0.7159; 0.3181 0.1582 0.9253; 0.4981 0.4228 0.9503; 0.3389 0.4980 0.2482; 0.4995 0.7576 0.1831; 0.3308 0.6817 0.4460; 0.5197 0.9166 0.4261; 0.3348 0.4953 0.6832; 0.5102 0.7281 0.7425; 0.3256 0.6585 0.9852; 0.4974 0.9312 0.9441; 0.6714 0.9860 0.1907; 0.8355 0.2458 0.1904; 0.6660 0.1699 0.4470; 0.8337 0.4191 0.4610; 0.6588 0.9960 0.6911; 0.8346 0.2382 0.7005; 0.6717 0.1594 0.9518; 0.8320 0.4077 0.9568; 0.6686 0.4931 0.2017; 0.8399 0.7506 0.2127; 0.6554 0.6661 0.4596; 0.8344 0.9153 0.4519; 0.6752 0.4913 0.7087; 0.8296 0.7434 0.6923; 0.6793 0.6596 0.9683; 0.8404 0.9135 0.9520"}}, "notes_on_the_results": {"doubts": ["In PBEsol and LDA the wurtzite phase's gap is under 0.6 eV, where a functional's error in the gap can weigh heavily on the responses."]}, "run_times": ["one phase's search with PET-MAD, and its r²SCAN+rVV10 relaxations in our DFT code, 2 runs (96 atoms): 281 to 325 s each on 8 vCPUs (AMD EPYC, Intel Xeon).", "r²SCAN+rVV10 relaxations and responses to fields and strains, for 1 phase, in our DFT code (96 atoms): 4,093 s on 16 vCPUs (AMD EPYC).", "the phases relaxed again in r²SCAN, in our DFT code, with steps from PET-MAD (96 atoms): 43 s on 8 vCPUs (AMD EPYC).", "r²SCAN relaxations and responses to fields and strains, for 1 phase, in our DFT code (96 atoms): 4,468 s on 16 vCPUs (Intel Xeon).", "the phases relaxed again in PBEsol, in our DFT code, with steps from PET-MAD (96 atoms): 83 s on 8 vCPUs (Intel Xeon).", "PBEsol relaxations and responses to fields and strains, for 1 phase, in our DFT code (96 atoms): 3,338 s on 16 vCPUs (Intel Xeon).", "the phases relaxed again in LDA, in our DFT code, with steps from PET-MAD (96 atoms): 56 s on 8 vCPUs (AMD EPYC).", "LDA relaxations and responses to fields and strains, for 1 phase, in our DFT code (96 atoms): 3,165 s on 16 vCPUs (Intel Xeon).", "HSE06 relaxations and responses to fields and strains, for 1 phase, in our DFT code (96 atoms): 10,826 s on 16 vCPUs (Intel Xeon)."]}